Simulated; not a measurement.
{"formula": "ScCu4P2", "space_group": "P4_2/mnm", "property": "relaxed structure and formation energy", "method": {"name": "r²SCAN", "program": "dft", "known_error": "On compounds other than oxides and halides in our tests, it missed measured formation enthalpies by 0.06 eV per atom and volumes by 1.6% on average. Its competing phases and elements may have used any of our builds. Put on one zero, their energies agreed within 0.13 meV per atom in nine of ten, but about one magnetic run in fifty ended in another state."}, "notes": ["A learned potential took the relaxation's first steps, and DFT finished it. No distortion of lower symmetry was looked for, except any that an order of spins or orbitals brings, so the crystal may be unstable against one.", "The hull is built from a list of measured and predicted phases of these elements, in the same method. Most of those were relaxed by a learned potential and then loosely by DFT, which in a few left the potential's cell as it was.", "In our tests the cohesive energies of 22 transition metals missed by 0.4 eV per atom on average, and a compound carries its elements' errors in proportion.", "The states at the Fermi level are averaged over about 0.1 eV.", "The formation energy is relative to hcp Sc (ferromagnetic in r²SCAN, unlike the real metal; the moments lower that metal by about 40 meV per Sc atom), fcc Cu and black P (measured enthalpies usually start from red P or else from white P, which lies higher).", "Our list of phases has no other structure of this formula, so none was compared."], "structure": {"cell": {"a": 7.085, "c": 3.695}, "sites": [["Sc", "2a", 0, 0, 0], ["Cu", "8i", 0.1649, 0.5863, 0], ["P", "4f", 0.2914, 0.2914, 0]], "relaxed_in": "r²SCAN", "before_relaxation": {"source": "a calculated one from the Alexandria database", "space_group": "P4_2/mnm", "cell": {"a": 7.154, "c": 3.707}, "sites": [["Sc", "2a", 0, 0, 0], ["Cu", "8i", 0.1657, 0.5865, 0], ["P", "4f", 0.2921, 0.2921, 0]]}}, "values": {"formation_energy_eV_per_atom": -0.543, "energy_above_hull_meV_per_atom": 8, "cohesive_energy_eV_per_atom": 4.31, "band_gap_eV": 0.0, "states_at_fermi_level_per_eV_per_atom": 0.24, "unenhanced_sommerfeld_coefficient_mJ_per_K2_per_mol_of_atoms": 0.58, "density_g_per_cm3": 6.47, "volume_Å3_per_atom": 13.25, "magnetic_order": "none", "dimensions_of_bonding": 3, "is_polar": false, "nearest_neighbours_Å": {"Cu–P": 2.27, "Sc–P": 2.79}, "neighbours": {"Sc": "6 P (4 at 2.79 and 2 at 2.92 Å), 12 Cu (8 at 3.07 and 4 at 3.16 Å) and 2 Sc at 3.70 Å [ScP₆ octahedron, angles 83 to 97°]", "Cu": "3 P (1 at 2.27 and 2 at 2.37 Å), 6 Cu (1 at 2.49, 4 at 2.63 and 1 at 2.64 Å) and 3 Sc (2 at 3.07 and 1 at 3.16 Å)", "P": "6 Cu (2 at 2.27 and 4 at 2.37 Å) and 3 Sc (2 at 2.79 and 1 at 2.92 Å)"}, "lowest_mixture_of_other_formulas": [{"formula": "ScCu2P2", "space_group": "P-3m1", "share_of_atoms": 0.714, "formation_energy_eV_per_atom": -0.772, "structure_is_from": "Alexandria"}, {"formula": "Cu", "share_of_atoms": 0.286}], "energy_above_that_mixture_meV_per_atom": 8}, "notes_on_the_results": {"notes": ["Through its 6 P, Sc shares edges with 2 Sc and 12 Cu, and corners with 8 Sc (Sc–P–Sc 139°) and 12 Cu. Through its 3 P, Cu shares edges with 3 Sc and 1 Cu, and corners with 3 Sc and 13 Cu (Cu–P–Cu 69 to 140°).", "The relaxed crystal is itself among the listed phases, one from Alexandria.", "No lower state came from starting with parallel or opposed spins.", "Its electrons could fill whole bands, but these overlap the next by at least 1.70 eV."]}, "run_times": {"relaxation_and_ground_state": ["The learned potential PET-MAD, first guess at the structure, which DFT may not use (14 atoms): 12 s on 4 vCPUs (AMD EPYC).", "r²SCAN single point, 8 runs (14 atoms): from 7 s (192 k-points, light settings) to 28 s (180 k-points, spin-polarised, light settings) on 4 vCPUs, summing to 2.2 min.", "r²SCAN single point, 3 runs (28 atoms, spin-polarised, light settings): from 18 s to 21 s (both of those: 96 k-points) on 16 vCPUs (AMD EPYC), summing to 57 s.", "r²SCAN relaxation (14 atoms, 192 k-points, 6 steps): 10 s on 16 vCPUs (AMD EPYC).", "r²SCAN single point with band energies (14 atoms, 224 k-points, bands at 138 k-points): 10 s on 16 vCPUs (Intel Xeon).", "Together these used 30 vCPU-minutes."]}}